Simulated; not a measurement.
{"conductor": "Ru (hcp)", "space_group": "P6_3/mmc (194)", "shape": "a free-standing (11-20) film", "atoms_in_the_bare_cut's_repeat": "Ru10", "cover_on_the_upper_face": "H", "nominal_thickness_nm_at_r²SCAN's_lattice": 0.68, "series": ["The (11-20) films of Ru (hcp), with H on the upper face", "Covers on the 0.68 nm (11-20) film of Ru (hcp)"], "about": "The ballistic conductance counts the channels that are open along the current, with the atoms at rest. It's the most that this perfect periodic structure could pass, with ideal contacts, and isn't a resistivity: a real line conducts far less once it's longer than a mean free path, and roughness can scatter its surface's states most.", "method": "Plane-wave PAW DFT in VASP, in r²SCAN, PBEsol and RPBE, at 450 eV, with the datasets H and Ru_pv, about 13 Å of vacuum and no dipole correction. The structure is r²SCAN's, and in PBEsol and RPBE it's scaled evenly to that method's own bulk volume, without being relaxed again. The self-consistent run, which gives the work function, has a Gaussian smearing of 0.06 eV, and k-points that span 60 Å or more. In its fixed potential we took the bands and their slopes at 220 k-points in r²SCAN. Our own script then continued each level linearly across its cell of that mesh, found the chemical potential at 300 K, and averaged the number of open channels over the electrons' energies. The bulk's values are calculated likewise, along the same direction. The nominal thickness is that of a layer that holds the conductor's atoms at the bulk's mean volume for an atom. The adsorption energy is over the bare film and half of a molecule of H2, at 0 K and with no zero-point energy, so a negative one binds. 1 fΩ m² is 10⁻¹⁵ Ω m², and one quantum is 77.5 µS.", "structure_found_by": "It's a flat cut through the crystal. It keeps r²SCAN's bulk lattice along its plane, in the shortest repeat. PBEsol relaxed all its atoms, both as cut and from a shaken start with no symmetry. The shaken one ended no lower, to within 5 meV, so r²SCAN then relaxed the other. Longer repeats and other packings weren't searched, so it needn't be the lowest form, and a real film might reconstruct or break up. One H atom in each repeat was then set on the upper face at 6 places in turn, and the whole film was shaken and relaxed in PBEsol. Those ended up to 0.06 eV apart, and r²SCAN relaxed the lowest, in any symmetry that it nearly had and that cost it no energy. It did the same for the next that was over 0.02 eV higher, and this is the lower of the two. Other coverages, other orders and starts beneath the face weren't tried. The cover has one atom in each repeat of the bare film, or 5.0 per nm². It's perfectly ordered, so it changes the bands but scatters nothing. Its atoms lie 4.3 Å apart, in rows that are 4.7 Å apart and run at 0° to [0001] and 90° to [1-100]. r²SCAN's relaxation has 0.1 eV of smearing, and k-points that span 40 Å or more. With those it also tried a start with parallel moments and one with mixed signs. The cell is 0.195 eV lower with moments, so it was relaxed again with them, and the other methods start from those. Each method's final run also started from larger moments, whose state is taken, with no further relaxation, if it's over 3 meV lower. Another magnetic order may be lower still. The bare film, with which it's compared, is magnetic.", "tests": "Our sums gave free electrons' exact conductance within 1% in one, two and three dimensions, but they can miscount at a node or a small gap, usually upwards, unless the mesh there is very fine. Several metals' bulk conductances are within about 1% of those that a second code, our DFT code, gave by another method, and CoSi's and CuAl2's within 3%. A finer mesh moved most tested bulks' by at most about 1%. In seven films, of Cu, Ru, Mo, NiAl, MoP, CoSi and NbAs, a cutoff of 600 eV, 5 Å more vacuum, denser k-points or a finer mesh for the bands moved r²SCAN's conductance by at most 1.1%, its excess energy by 0.4% and its work function by 0.03 eV (0.7%). ", "lab_check": "The conductance hasn't been checked against measurements. The work functions missed our check, on 24 clean faces of ten elements, in films of 1.5 nm or more, against Derry, Kern and Worth's recommended values (as arXiv:1902.07811 quotes them). On average r²SCAN's were 0.28 eV (5.9%) off, PBEsol's 0.20 eV (4.2%) and RPBE's 0.41 eV (8.7%), mostly too low, where our mark was 5%. Their changes between faces were 38 to 43% off, against a mark of 35%, though about 89% had the right sign.", "doubts": ["Some of these results are doubtful; see the notes after them."], "results": {"r²SCAN": {"ballistic_conductance_along": {"[0001]": {"in_quanta_of_2e2_over_h_per_nm_of_width": 8.12, "per_area_of_the_cross_section_per_fOhm_m2": 0.929, "the_bulk's_per_fOhm_m2": 1.68, "over_the_bulk's": 0.553, "over_the_bare_film's": 0.837, "quanta_with_the_chemical_potential_shifted_by_eV": {"-0.2": 8.54, "-0.1": 8.14, "+0.1": 7.3, "+0.2": 7.38}, "percent_in_the_up_spin": 48, "conductivity_over_the_bulk's_if_all_states_had_one_lifetime": 0.236}, "[1-100]": {"in_quanta_of_2e2_over_h_per_nm_of_width": 5.83, "per_area_of_the_cross_section_per_fOhm_m2": 0.667, "the_bulk's_per_fOhm_m2": 1.41, "over_the_bulk's": 0.474, "over_the_bare_film's": 0.961, "quanta_with_the_chemical_potential_shifted_by_eV": {"-0.2": 6.09, "-0.1": 5.87, "+0.1": 4.75, "+0.2": 4.01}, "percent_in_the_up_spin": 46, "conductivity_over_the_bulk's_if_all_states_had_one_lifetime": 0.143}}, "density_of_states_at_the_chemical_potential_per_eV_and_atom_of_the_conductor": 1.24, "the_bulk's_density_of_states": 0.771, "mean_of_the_two_faces'_work_functions_eV": 4.64, "adsorption_energy_eV_per_atom": -0.55, "moments_in_the_atoms'_spheres_muB": {"least": -1.0, "most": 1.08, "sum": 0.12}}, "PBEsol": {"lengths_scaled_by": 0.9942, "ballistic_conductance_along": {"[0001]": {"in_quanta_of_2e2_over_h_per_nm_of_width": 10.2, "per_area_of_the_cross_section_per_fOhm_m2": 1.17, "the_bulk's_per_fOhm_m2": 1.69, "over_the_bulk's": 0.691, "over_the_bare_film's": 0.818, "quanta_with_the_chemical_potential_shifted_by_eV": {"-0.2": 9.5, "-0.1": 10.4, "+0.1": 9.9, "+0.2": 11.0}, "percent_in_the_up_spin": 49, "conductivity_over_the_bulk's_if_all_states_had_one_lifetime": 0.29}, "[1-100]": {"in_quanta_of_2e2_over_h_per_nm_of_width": 6.46, "per_area_of_the_cross_section_per_fOhm_m2": 0.743, "the_bulk's_per_fOhm_m2": 1.42, "over_the_bulk's": 0.524, "over_the_bare_film's": 0.905, "quanta_with_the_chemical_potential_shifted_by_eV": {"-0.2": 6.45, "-0.1": 7.25, "+0.1": 6.46, "+0.2": 6.36}, "percent_in_the_up_spin": 50, "conductivity_over_the_bulk's_if_all_states_had_one_lifetime": 0.18}}, "density_of_states_at_the_chemical_potential_per_eV_and_atom_of_the_conductor": 1.45, "the_bulk's_density_of_states": 0.777, "mean_of_the_two_faces'_work_functions_eV": 4.76, "adsorption_energy_eV_per_atom": -0.63, "moments_in_the_atoms'_spheres_muB": {"least": -0.06, "most": 0.08, "sum": 0.04}}, "RPBE": {"lengths_scaled_by": 1.0099, "ballistic_conductance_along": {"[0001]": {"in_quanta_of_2e2_over_h_per_nm_of_width": 8.07, "per_area_of_the_cross_section_per_fOhm_m2": 0.914, "the_bulk's_per_fOhm_m2": 1.65, "over_the_bulk's": 0.554, "over_the_bare_film's": 0.68, "quanta_with_the_chemical_potential_shifted_by_eV": {"-0.2": 9.16, "-0.1": 8.87, "+0.1": 8.35, "+0.2": 9.31}, "percent_in_the_up_spin": 49, "conductivity_over_the_bulk's_if_all_states_had_one_lifetime": 0.235}, "[1-100]": {"in_quanta_of_2e2_over_h_per_nm_of_width": 5.71, "per_area_of_the_cross_section_per_fOhm_m2": 0.647, "the_bulk's_per_fOhm_m2": 1.38, "over_the_bulk's": 0.468, "over_the_bare_film's": 0.725, "quanta_with_the_chemical_potential_shifted_by_eV": {"-0.2": 5.75, "-0.1": 6.37, "+0.1": 5.26, "+0.2": 5.3}, "percent_in_the_up_spin": 47, "conductivity_over_the_bulk's_if_all_states_had_one_lifetime": 0.164}}, "density_of_states_at_the_chemical_potential_per_eV_and_atom_of_the_conductor": 1.32, "the_bulk's_density_of_states": 0.845, "mean_of_the_two_faces'_work_functions_eV": 4.5, "adsorption_energy_eV_per_atom": -0.37, "moments_in_the_atoms'_spheres_muB": {"least": -0.44, "most": 0.58, "sum": 0.3}}}, "agreement_on_the_conductance_per_area": {"[0001]": {"range_across_methods_as_percent_of_their_mean": 25, "it_is": "below the bulk's in every method"}, "[1-100]": {"range_across_methods_as_percent_of_their_mean": 14, "it_is": "below the bulk's in every method"}}, "inside_the_film": {"about": "In r²SCAN. The shares of the conductance along [0001] weigh each state by its projections on the atoms' spheres, which favour d orbitals.", "layers": 5, "spacings_of_the_top_layers_in_the_bulk_and_here_A": [[1.354, 1.278], [1.354, 1.353], [1.354, 1.348]], "the_cover": {"atoms_per_nm2": 5.0, "height_over_the_conductor's_highest_atom_A": 1.21, "bonds_within_1.25_times_its_shortest_A": {"Ru": [1.79, 1.8]}, "percent_of_the_conductance": 0.2}, "percent_of_the_conductance_by_layer_from_the_top": [["Ru2", 18.1], ["Ru2", 17.0], ["Ru2", 19.9], ["Ru2", 19.5], ["Ru2", 25.4]]}, "structure_in_r²SCAN": {"repeat_A": [[4.2646, 0.0, 0.0], [0.0, 4.6915, 0.0]], "currents'_directions": {"[0001]": [1.0, 0.0, 0.0], "[1-100]": [0.0, 1.0, 0.0]}, "atoms_A": [["Ru", 3.286, 0.894, 7.501], ["Ru", 1.181, -0.607, 7.501], ["Ru", 3.305, 3.22, 8.751], ["Ru", 1.162, 1.759, 8.751], ["Ru", 3.299, 0.912, 10.099], ["Ru", 1.168, -0.624, 10.099], ["Ru", 3.295, 3.221, 11.452], ["Ru", 1.172, 1.759, 11.452], ["Ru", 3.305, 0.932, 12.731], ["Ru", 1.162, -0.644, 12.73], ["H", 0.108, 0.152, 13.945]], "their_moments_muB": [-1.02, -1.02, -0.02, -0.02, 0.02, 0.02, -0.02, -0.02, 1.07, 1.07, -0.01]}, "notes_on_the_results": {"doubts": ["It has moments in r²SCAN, unlike the bulk in these runs. r²SCAN tends to overestimate a metal's moments, so they may be too large or spurious.", "The methods differ by over half on the largest moment, which is part of their spread."]}, "run_times": ["r²SCAN relaxation of a bulk crystal, in VASP, 2 runs (2 atoms): 24 to 67 s each on 16 vCPUs (AMD EPYC).", "r²SCAN bands of a bulk crystal, in VASP (2 atoms): 178 s on 16 vCPUs (AMD EPYC).", "PBEsol relaxation of a bulk crystal, in VASP, 2 runs (2 atoms): 9 to 29 s each on 16 vCPUs (AMD EPYC).", "PBEsol bands of a bulk crystal, in VASP (2 atoms): 74 s on 16 vCPUs (AMD EPYC).", "RPBE relaxation of a bulk crystal, in VASP, 2 runs (2 atoms): 18 to 44 s each on 16 vCPUs (AMD EPYC, Intel Xeon).", "RPBE bands of a bulk crystal, in VASP (2 atoms): 67 s on 16 vCPUs (AMD EPYC).", "PBEsol relaxation of a film, in VASP, 10 runs (10 to 11 atoms): 128 to 1,285 s each on 16 vCPUs (AMD EPYC, Intel Xeon).", "r²SCAN relaxation of a film, in VASP, 6 runs (10 to 11 atoms): 599 to 7,199 s each on 16 vCPUs (AMD EPYC).", "r²SCAN single point of a film, in VASP, 9 runs (10 to 11 atoms): 527 to 3,516 s each on 16 vCPUs (AMD EPYC, Intel Xeon).", "r²SCAN bands of a film, in VASP, 2 runs (10 to 11 atoms): 2,648 to 5,205 s each on 16 vCPUs (AMD EPYC).", "r²SCAN single point of a bulk crystal, in VASP (2 atoms): 169 s on 16 vCPUs (AMD EPYC).", "PBEsol bands of a film, in VASP, 2 runs (10 to 11 atoms): 855 to 2,173 s each on 16 vCPUs (AMD EPYC, Intel Xeon).", "PBEsol single point of a film, in VASP, 3 runs (10 to 11 atoms): 492 to 1,636 s each on 16 vCPUs (AMD EPYC, Intel Xeon).", "PBEsol single point of a bulk crystal, in VASP (2 atoms): 39 s on 16 vCPUs (Intel Xeon).", "RPBE bands of a film, in VASP, 2 runs (10 to 11 atoms): 1,141 to 3,235 s each on 16 vCPUs (AMD EPYC, Intel Xeon).", "RPBE single point of a film, in VASP, 3 runs (10 to 11 atoms): 448 to 1,209 s each on 16 vCPUs (Intel Xeon).", "RPBE single point of a bulk crystal, in VASP (2 atoms): 88 s on 16 vCPUs (AMD EPYC).", "PBEsol relaxation of a film, in VASP, which ended unfinished, 2 runs (11 atoms): 1,798 to 2,314 s each on 16 vCPUs (AMD EPYC).", "r²SCAN relaxation of a molecule, in VASP, 2 runs (2 atoms): 26 to 31 s each on 16 vCPUs (AMD EPYC).", "r²SCAN single point of a molecule, in VASP (2 atoms): 12 s on 16 vCPUs (AMD EPYC).", "PBEsol relaxation of a molecule, in VASP, 2 runs (2 atoms): 6 to 11 s each on 16 vCPUs (AMD EPYC, Intel Xeon).", "PBEsol single point of a molecule, in VASP (2 atoms): 7 s on 16 vCPUs (AMD EPYC).", "RPBE relaxation of a molecule, in VASP, 2 runs (2 atoms): 6 to 25 s each on 16 vCPUs (AMD EPYC).", "RPBE single point of a molecule, in VASP (2 atoms): 8 s on 16 vCPUs (AMD EPYC)."]}